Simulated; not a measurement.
{"formula": "BaSrAg5Al5", "space_group": "Amm2", "property": "optical response and colour of a metal", "method": {"name": "r²SCAN", "program": "dft", "known_error": "In our tests on 21 metals, its reflectance near 633 nm missed the measured one by 4 percentage points in the median, but by 19 to 28 in copper, TiN and AuAl₂, and in an earlier test by 38 in VN."}, "notes": ["The spectrum is that of independent particles, without local fields or spin–orbit coupling. The free electrons' damping isn't calculated, but taken as 0.1 eV. The transitions between bands are smeared by 0.1 eV, and their lifetimes, which would smooth peaks and dips, are left out.", "A reflectance is a flat surface's at normal incidence, and the colour is that of its mirror reflection in daylight. They and ε are means over polarisations. The film is free-standing and has that mean ε, and the sunlight is AM1.5G. The sphere is far smaller than the wavelength, and a value for a range is a mean over photon energy.", "r²SCAN puts the filled d bands of Ag too high, so any transitions from them begin too low, in a true metal by some tenths of an eV.", "The lowest plasmon is taken as the first energy at which ε₁ rises through zero with an ε₂ under 2, or under 5 if that zero is sharp. The strongest peak of energy loss can lie far higher. Over 8 eV ε₁ often grazes zero, so the plasmon can be many eV wide, and another zero could have counted. Its energy hasn't been tested against measurement."], "structure": {"cell": {"a": 5.473, "b": 10.877, "c": 8.758}, "sites": [["Ba", "2a", 0, 0, 0], ["Sr", "2b", 0.5, 0, 0.358], ["Ag", "2a", 0, 0, 0.6036], ["Ag", "4d", 0, 0.1922, 0.3797], ["Ag", "4e", 0.5, 0.1955, 0.9286], ["Al", "2b", 0.5, 0, 0.7447], ["Al", "8f", 0.2501, 0.2076, 0.6554]], "relaxed_in": "r²SCAN", "starting_structure": "a calculated one, made by putting other elements into a structure from the Materials Project or the Crystallography Open Database and relaxing it with the learned potential PET-OMat"}, "values": {"unscreened_plasma_energy_of_free_electrons_eV": 3.04, "least_unscreened_plasma_energy_over_polarisations_eV": 2.96, "polarisation_of_plasmon_and_onset": "none, as they are those of the mean ε", "lowest_plasmon_eV": 10.64, "interband_onset_eV": null, "reflectance_percent": {"450 nm": 58, "550 nm": 59, "633 nm": 58, "650 nm": 58}, "permittivity_at_633_nm": {"ε1": -2.4, "ε2": 24}, "interband_ε2": {"0.5 eV": 76, "0.75 eV": 40, "1 eV": 25, "1.25 eV": 26, "1.5 eV": 27, "2 eV": 24, "3 eV": 13, "5 eV": 4.3}, "plasmonic_quality_−ε1/ε2_at_633_nm": 0.1, "colour_CIELAB": {"L*": 81, "a*": -1, "b*": 1, "C*": 1}, "sunlight_absorbed_by_an_opaque_piece_percent": 41, "daylight_through_a_10_nm_film_percent": 21, "width_of_hyperbolic_range_eV": 0.0, "absorption_of_a_small_sphere_in_water_um2_per_um3": {"400 to 700 nm": 15, "700 to 1350 nm": 5.2}, "mean_interband_ε2_from_800_to_2500_nm": 35}, "ground_state": {"method": "r²SCAN", "program": "dft", "energy_above_hull_meV_per_atom": 6, "magnetic_order": "none"}, "notes_on_the_results": {"notes": ["The free electrons' plasma energy is 3.04 eV (3.0 along a, 3.0 along b and 3.2 along c). The mean ε₁ first rises through zero at 1.05 eV, but with an ε₂ of 25 that is too damped to count as a plasmon. The lowest zero that is sharp, or has little loss, is the plasmon at 10.64 eV.", "The mean ε₂ of the transitions between bands is already over 1 at 0.3 eV, the lowest energy that is looked at, so no onset is given. A clear window, in which it stays under 1 just above the plasmon, is looked for only where the plasmon lies under 5 eV.", "At 633 nm, by axis, ε is −4.8 + 30i along a, 0.83 + 23i along b and −3.2 + 21i along c. Depending on the polarisation, it reflects 63% along a, 55% along b and 57% along c, a contrast of 7 points by the unrounded values.", "The absorption of a small sphere of it in water has no strong, clear peak between 0.5 and 5 eV, but rises to 122 μm² per μm³ by 5 eV. The sphere's plasmon needs ε₁ near −3.5 and a small ε₂.", "From 1.23 eV to 1.62 eV, ε₁ is negative for one polarisation and positive for another, and that is the widest of several such stretches. But to count as hyperbolic it has to be larger in size than ε₂ in both, and no such range is 0.05 eV wide. Within that stretch it comes nearest at 1.48 eV, where ε is 13 + 33i along a, 1.8 + 23i along b and −1.5 + 24i along c."]}, "run_times": {"this_property": ["r²SCAN single point with independent-particle optics (12 atoms, 240 k-points, 84 empty bands, k·p interpolation between the k-points): 52 min on 4 vCPUs (AMD EPYC)."]}}